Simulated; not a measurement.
{"property": "hyperfine couplings of a paramagnetic defect, as ESR and ENDOR would see them", "host": "wurtzite GaN", "formula": "GaN", "defect": "Sc on a site of Ga next to Zn on a site of Ga", "symbol": "Sc_Ga–Zn_Ga", "charge": 0, "spin_S": "1/2", "method": "Every coupling is calculated by DFT, and not measured, in the plane-wave PAW program VASP 6.6.1 (a patched build), with the tensors as in Szász, Hornos, Marsman and Gali (Phys. Rev. B 88, 075202). Each is under its method's name: the screened hybrid HSE06; DD-PBE0, an unscreened hybrid with a share of 1/ε∞ = 0.184 of exact exchange (with ε∞ from r²SCAN in our DFT code); the meta-GGA r²SCAN; or the GGA PBEsol. With less exact exchange a trapped carrier tends to spread further. The cell has 156 sites, on r²SCAN's lattice from our DFT code, with the Γ point alone, a cutoff of 405 eV and the PAW files Ga_d_GW, N, Sc_sv and Zn_GW. The starting structure and the spin came from an earlier search over sites, shapes and spins, in r²SCAN and HSE06 in our DFT code. HSE06 relaxed it at that spin, aiming at forces under 0.05 eV/Å. Each method was then made self-consistent at that one structure and spin, from HSE06's orbitals. To show the one k-point's error, which is probably smaller in the hybrids, PBEsol was also run on a 2×2×2 Monkhorst–Pack mesh. The contact term includes VASP's perturbative term for the core's polarisation at N and Sc, which VASP finds with a GGA's potential in every method. It leaves out the frozen core's polarisation at Ga and Zn. The calculation is scalar-relativistic, with no spin–orbit coupling, and so has no g shift and no orbital term. It has no vibrations either. Nuclear spins, moments and abundances are from EasySpin's table, after Stone (IAEA INDC(NDS)-0658 and 0650). For Zn the quadrupole moment is from Stone's later table (INDC(NDS)-0833).", "lab_check": "For nuclei other than transition-metal guests' own, the method passed its check against 73 measured couplings of 45 centres: HSE06's median error in a coupling's size was 7%, with 65 within 30%. DD-PBE0's was 7%, r²SCAN's 10% and PBEsol's 19%. HSE06's median error in 16 measured quadrupole couplings' sizes was 8%, and 58 of 71 centres had the point group of their source's model. Signs weren't checked, and many of the measured values were read from abstracts or from others' tables. Another 8 measured centres have no finished calculation.", "known_error": "In tests in HSE06 on a few centres, the largest coupling of the atom with the most spin changed by up to 7% in a cell twice as large (5 centres, in SiC, AlN, Si₃N₄ and HfO₂), by up to 3% with a higher cutoff and finer grids (9 centres), and by under 1% when relaxed further (10). In the first two of those tests, weaker couplings changed by up to 11% and 6%. All of those were at the Γ point. For five more centres in smaller cells of InGaZnO₄, In₂O₃ and ZnO, three of them at a mean-value point, the higher cutoff and finer grids changed none by over 4%. In narrower gaps the spin reaches further, and the errors are larger: for Se⁺ in Si, in PBEsol, 512 sites on a mesh changed the nearest Si's coupling by about 20%, and a weaker one by over a factor of two. Each PAW file was tested on a few small radicals or free ions, against all-electron X2C in PySCF in the same functional, with the coupling's operator by our own code. Each isotope below has VASP's error in a for the worst test with s-like spin, and for the worst with pure p or d spin, whose a comes from polarisation alone, where there was such a test. Those errors are percentages of the all-electron HSE06 value, and a positive one lies on the side away from zero. With p or d spin, much of r²SCAN's and PBEsol's difference from HSE06 in a is this error in the core's treatment, so b and the atoms' spins compare the functionals more fairly. The field gradients weren't tested in that way. Quadrupole couplings of B, Zn, Ga, Ge and In may be somewhat off. Searching 61 defects again, with three times the random moves, found a lower state at 7 of their 183 stable charges (4%).", "definitions": "Couplings are for H = S·A·I, with the state's whole spin S, and include the sign of the isotope's magnetic moment. The isotropic part a is the contact term. The axial part b is half of the dipolar principal value of largest size, so an axial tensor has a + 2b along its axis and a − b across it. At g = 2, 28.0 MHz splits a line by 1 mT. Vzz is the electric field gradient's principal value of largest size, and η is |Vxx − Vyy|/|Vzz|. In the methods other than HSE06, b and Vzz are from the principal values whose axes lie nearest to HSE06's. An atom's spin is the net spin, in electrons, of all the space that is nearer to it than to any other atom, so a vacancy's is shared among its neighbours. The parts by angular momentum are those within its PAW sphere, which misses much of a diffuse orbital and can take in some of a neighbour's. Places are in Å from the defect's middle. They and the axes are in the Cartesian frame of the primitive cell below. A small v is a vacancy.", "structure_in_HSE06": {"in_words": "One Sc lies on a 4-fold site of Ga, with 4 N at 2.06 Å. One Zn lies on a 4-fold site of Ga, with 4 N at 1.97 to 2.22 Å. Those two atoms are 3.11 Å apart.", "atoms_as_element_x_y_z_spin": ["Sc -0.80 0.46 -1.25 0.01", "Zn 0.80 -0.46 1.25 0.04", "N -0.86 0.49 0.82 0.09", "N 2.45 0.50 0.71 0.04", "N 0.79 -2.37 0.71 0.04", "N -0.80 2.42 -1.90 0.00", "N -2.50 -0.51 -1.90 0.00", "N 0.89 -0.51 -1.90 0.00", "N 0.78 -0.45 3.46 0.58"]}, "spin_on_all_atoms_by_element": {"HSE06": {"Ga": -0.03, "N": 0.98, "Sc": 0.01, "Zn": 0.04}, "DD-PBE0": {"Ga": -0.03, "N": 0.98, "Sc": 0.01, "Zn": 0.04}, "r²SCAN": {"Ga": -0.03, "N": 0.99, "Sc": 0.01, "Zn": 0.04}, "PBEsol": {"Ga": 0.0, "N": 0.95, "Sc": 0.01, "Zn": 0.04}, "PBEsol on the mesh": {"Ga": 0.01, "N": 0.94, "Sc": 0.01, "Zn": 0.04}}, "isotopes": {"⁶⁷Zn": {"I": "5/2", "γ/2π_MHz/T": 2.669, "Q_barn": 0.122, "natural_abundance_percent": 4.1, "tests_on_radicals": {"with s-like spin": {"all_electron_a_in_HSE06_MHz": 577, "VASP's_error_percent": {"HSE06": -2, "r²SCAN": -1, "PBEsol": 0}}, "VASP's_error_in_b_in_HSE06_percent": 3}}, "⁴⁵Sc": {"I": "7/2", "γ/2π_MHz/T": 10.359, "Q_barn": -0.22, "natural_abundance_percent": 100.0, "tests_on_radicals": {"with pure d spin": {"all_electron_a_in_HSE06_MHz": -230, "VASP's_error_percent": {"HSE06": 3, "r²SCAN": -24, "PBEsol": 4}}, "with s-like spin": {"all_electron_a_in_HSE06_MHz": 1569, "VASP's_error_percent": {"HSE06": -4, "r²SCAN": 1, "PBEsol": -4}}, "VASP's_error_in_b_in_HSE06_percent": 13}}, "⁶⁹Ga": {"I": "3/2", "γ/2π_MHz/T": 10.248, "Q_barn": 0.171, "natural_abundance_percent": 60.108, "tests_on_radicals": {"with s-like spin": {"all_electron_a_in_HSE06_MHz": 1783, "VASP's_error_percent": {"HSE06": -1, "r²SCAN": -3, "PBEsol": 0}}, "with pure p spin": {"all_electron_a_in_HSE06_MHz": -310, "VASP's_error_percent": {"HSE06": 22, "r²SCAN": 31, "PBEsol": 5}}, "VASP's_error_in_b_in_HSE06_percent": -2}}, "¹⁴N": {"I": "1", "γ/2π_MHz/T": 3.078, "Q_barn": 0.02044, "natural_abundance_percent": 99.632, "tests_on_radicals": {"with s-like spin": {"all_electron_a_in_HSE06_MHz": 127, "VASP's_error_percent": {"HSE06": 2, "r²SCAN": 13, "PBEsol": 5}}, "with pure p spin": {"all_electron_a_in_HSE06_MHz": 26.2, "VASP's_error_percent": {"HSE06": 6, "r²SCAN": 67, "PBEsol": 22}}, "VASP's_error_in_b_in_HSE06_percent": 3}}}, "about_the_shells": "No symmetry was imposed on the runs. The approximate point group has those of the crystal's operations that keep the nearby atoms within 0.07 Å (0.2 Å in a flexible network, if its bonds match), and the main spins and their couplings within 15%, in HSE06 or on a mesh if one was run. Spins and tensors are averaged over it, since the supercell and its k-point often have less symmetry than the defect. Where they split like nuclei by more than that, the group found is too low. A shell is the nuclei of one element that lie about as far from the defect's middle and whose principal values match within about 5% of the largest, by symmetry or by chance. Its values are their mean, and its place, neighbours and axis are those of one of them. Only the defect's own atoms, those with the most spin and the most strongly coupled are given, and none that lies nearly as close to the defect's image in the next cell. The values are for one frozen structure, whose spin can be gathered on fewer atoms than ESR finds. A real centre that hops or tunnels between like distortions shows their average, and one on another of the host's sites may differ.", "approximate_point_group": "Cs", "shells": [{"nucleus": "⁶⁷Zn", "count": 1, "role": "the defect's own", "place_Å": "0.80 -0.46 1.25", "from_the_nearest_atom_with_the_most_spin_Å": 2.22, "neighbours": "4 N at 1.97 to 2.22 Å", "spin_on_each_atom": {"HSE06": 0.037, "DD-PBE0": 0.038, "r²SCAN": 0.036, "PBEsol": 0.036, "PBEsol on the mesh": 0.042}, "spin_in_its_sphere_in_HSE06": {"s": -0.012, "p": 0.013, "d": 0.039}, "isotropic_a_MHz": {"HSE06": -53.9, "DD-PBE0": -46.2, "r²SCAN": -34.9}, "axial_b_MHz": {"HSE06": 7.59, "DD-PBE0": 7.26, "r²SCAN": 6.27, "PBEsol": 5.23, "PBEsol on the mesh": 5.49}, "principal_values_in_HSE06_MHz": [-62.1, -60.8, -38.7], "axis_of_b_in_HSE06": "0.04 -0.03 1.00", "quadrupole_coupling_eQVzz/h_MHz": {"HSE06": 39.0, "DD-PBE0": 37.4, "r²SCAN": 33.5, "PBEsol": 29.7, "PBEsol on the mesh": 30.5}, "η_in_HSE06": 0.04}, {"nucleus": "⁴⁵Sc", "count": 1, "role": "the defect's own", "place_Å": "-0.80 0.46 -1.25", "from_the_nearest_atom_with_the_most_spin_Å": 5.05, "neighbours": "4 N at 2.06 Å", "spin_on_each_atom": {"HSE06": 0.008, "DD-PBE0": 0.009, "r²SCAN": 0.01, "PBEsol": 0.011, "PBEsol on the mesh": 0.011}, "spin_in_its_sphere_in_HSE06": {"s": 0.001, "p": 0.002, "d": 0.008}, "isotropic_a_MHz": {"PBEsol": 6.44, "PBEsol on the mesh": 10.2}, "core's_part_of_a_in_HSE06_MHz": -1.07, "axial_b_MHz": {"HSE06": 2.74, "DD-PBE0": 2.89, "r²SCAN": 2.52, "PBEsol": 2.22, "PBEsol on the mesh": 2.78}, "principal_values_in_HSE06_MHz": [16.9, 8.87, 8.53], "axis_of_b_in_HSE06": "-0.32 0.19 0.93", "quadrupole_coupling_eQVzz/h_MHz": {"HSE06": -4.95, "DD-PBE0": -5.08, "r²SCAN": -5.06, "PBEsol": -4.97, "PBEsol on the mesh": -5.24}, "η_in_HSE06": 0.52}, {"nucleus": "⁶⁹Ga", "count": 2, "place_Å": "2.42 0.49 3.94", "from_the_nearest_atom_with_the_most_spin_Å": 1.95, "neighbours": "4 N at 1.93 to 1.96 Å", "spin_on_each_atom": {"HSE06": -0.005, "DD-PBE0": -0.004, "r²SCAN": -0.004, "PBEsol": 0.0, "PBEsol on the mesh": 0.0}, "spin_in_its_sphere_in_HSE06": {"s": -0.005, "p": -0.007, "d": 0.008}, "isotropic_a_MHz": {"HSE06": -88.1, "DD-PBE0": -80.2, "r²SCAN": -74.0, "PBEsol": -45.0, "PBEsol on the mesh": -47.6}, "axial_b_MHz": {"HSE06": 1.69, "DD-PBE0": 1.81, "r²SCAN": 1.71, "PBEsol": 1.85, "PBEsol on the mesh": 1.74}, "principal_values_in_HSE06_MHz": [-90.1, -89.5, -84.7], "axis_of_b_in_HSE06": "0.63 0.41 0.67", "quadrupole_coupling_eQVzz/h_MHz": {"HSE06": 13.7, "DD-PBE0": 12.9, "r²SCAN": 11.4, "PBEsol": 10.4, "PBEsol on the mesh": 10.6}, "η_in_HSE06": 0.4}, {"nucleus": "⁶⁹Ga", "count": 1, "place_Å": "-0.86 0.49 3.94", "from_the_nearest_atom_with_the_most_spin_Å": 1.95, "neighbours": "4 N at 1.93 to 1.96 Å", "spin_on_each_atom": {"HSE06": -0.007, "DD-PBE0": -0.005, "r²SCAN": -0.005, "PBEsol": -0.001, "PBEsol on the mesh": -0.001}, "spin_in_its_sphere_in_HSE06": {"s": -0.005, "p": -0.008, "d": 0.007}, "isotropic_a_MHz": {"HSE06": -85.6, "DD-PBE0": -78.7, "r²SCAN": -73.6, "PBEsol": -46.5, "PBEsol on the mesh": -49.4}, "axial_b_MHz": {"HSE06": 1.0, "DD-PBE0": 1.27, "r²SCAN": 1.46, "PBEsol": 1.65, "PBEsol on the mesh": 1.42}, "principal_values_in_HSE06_MHz": [-86.6, -86.5, -83.6], "axis_of_b_in_HSE06": "-0.51 0.29 0.81", "quadrupole_coupling_eQVzz/h_MHz": {"HSE06": 12.8, "DD-PBE0": 12.2, "r²SCAN": 11.4, "PBEsol": 10.6, "PBEsol on the mesh": 10.6}, "η_in_HSE06": 0.47}, {"nucleus": "¹⁴N", "count": 1, "role": "the one with the most spin in HSE06", "place_Å": "0.78 -0.45 3.46", "neighbours": "3 Ga at 1.95 Å and 1 Zn at 2.22 Å", "spin_on_each_atom": {"HSE06": 0.575, "DD-PBE0": 0.512, "r²SCAN": 0.392, "PBEsol": 0.283, "PBEsol on the mesh": 0.31}, "spin_in_its_sphere_in_HSE06": {"s": 0.015, "p": 0.387}, "isotropic_a_MHz": {"HSE06": 22.5, "DD-PBE0": 19.0, "r²SCAN": 27.5, "PBEsol": 9.88, "PBEsol on the mesh": 10.7}, "core's_part_of_a_in_HSE06_MHz": -28.2, "axial_b_MHz": {"HSE06": 27.6, "DD-PBE0": 24.8, "r²SCAN": 19.1, "PBEsol": 13.4, "PBEsol on the mesh": 14.4}, "principal_values_in_HSE06_MHz": [77.7, -5.13, -5.12], "axis_of_b_in_HSE06": "0.03 -0.02 1.00", "quadrupole_coupling_eQVzz/h_MHz": {"HSE06": 3.86, "DD-PBE0": 3.32, "r²SCAN": 2.17, "PBEsol": 1.28, "PBEsol on the mesh": 1.48}, "η_in_HSE06": 0.01}, {"nucleus": "⁶⁹Ga", "count": 2, "place_Å": "-0.81 2.32 1.38", "from_the_nearest_atom_with_the_most_spin_Å": 3.82, "neighbours": "4 N at 1.91 to 1.95 Å", "spin_on_each_atom": {"HSE06": -0.002, "DD-PBE0": -0.001, "r²SCAN": -0.001, "PBEsol": 0.0, "PBEsol on the mesh": 0.0}, "spin_in_its_sphere_in_HSE06": {"s": -0.001, "p": -0.002, "d": 0.002}, "isotropic_a_MHz": {"HSE06": -16.2, "DD-PBE0": -17.4, "r²SCAN": -19.8, "PBEsol": -14.0}, "axial_b_MHz": {"HSE06": -0.28, "DD-PBE0": -0.38, "r²SCAN": -0.49, "PBEsol": -0.61, "PBEsol on the mesh": -0.53}, "principal_values_in_HSE06_MHz": [-16.8, -16.0, -15.9], "axis_of_b_in_HSE06": "0.80 0.56 -0.19", "quadrupole_coupling_eQVzz/h_MHz": {"HSE06": -6.57, "DD-PBE0": -6.5, "r²SCAN": -6.76, "PBEsol": -6.76, "PBEsol on the mesh": -6.41}, "η_in_HSE06": 0.15}, {"nucleus": "¹⁴N", "count": 1, "place_Å": "-0.86 0.50 0.82", "from_the_nearest_atom_with_the_most_spin_Å": 3.25, "neighbours": "2 Ga at 1.91 Å, 1 Zn at 1.97 Å and 1 Sc at 2.06 Å", "spin_on_each_atom": {"HSE06": 0.088, "DD-PBE0": 0.09, "r²SCAN": 0.078, "PBEsol": 0.065, "PBEsol on the mesh": 0.076}, "spin_in_its_sphere_in_HSE06": {"s": 0.002, "p": 0.064}, "isotropic_a_MHz": {"HSE06": 3.43, "DD-PBE0": 2.9, "r²SCAN": 4.37, "PBEsol": 1.57, "PBEsol on the mesh": 1.77}, "core's_part_of_a_in_HSE06_MHz": -4.74, "axial_b_MHz": {"HSE06": 4.69, "DD-PBE0": 4.72, "r²SCAN": 4.05, "PBEsol": 3.23, "PBEsol on the mesh": 3.56}, "principal_values_in_HSE06_MHz": [12.8, -1.27, -1.25], "axis_of_b_in_HSE06": "0.38 -0.22 0.90", "quadrupole_coupling_eQVzz/h_MHz": {"HSE06": -1.28, "DD-PBE0": -1.25, "r²SCAN": -1.29, "PBEsol": -1.35, "PBEsol on the mesh": -1.32}, "η_in_HSE06": 0.31}, {"nucleus": "⁶⁹Ga", "count": 2, "place_Å": "2.38 -3.21 6.54", "from_the_nearest_atom_with_the_most_spin_Å": 4.43, "neighbours": "4 N at 1.94 to 1.95 Å", "spin_on_each_atom": {"HSE06": 0.0, "DD-PBE0": 0.0, "r²SCAN": 0.0, "PBEsol": 0.0, "PBEsol on the mesh": 0.001}, "spin_in_its_sphere_in_HSE06": {"s": -0.001, "d": 0.001}, "isotropic_a_MHz": {"HSE06": -11.3, "DD-PBE0": -11.7, "r²SCAN": -14.2, "PBEsol": -9.35, "PBEsol on the mesh": -9.03}, "axial_b_MHz": {"HSE06": 0.81, "DD-PBE0": 0.82, "r²SCAN": 0.68, "PBEsol": 0.68, "PBEsol on the mesh": 0.61}, "principal_values_in_HSE06_MHz": [-12.3, -12.0, -9.71], "axis_of_b_in_HSE06": "0.87 -0.40 0.30", "quadrupole_coupling_eQVzz/h_MHz": {"HSE06": -2.61, "DD-PBE0": -2.53, "r²SCAN": -2.32, "PBEsol": -2.04, "PBEsol on the mesh": -2.15}, "η_in_HSE06": 0.91}], "agreement_between_methods": {"about": "Each is against HSE06. The overlap is 1 − Σ|s − s′|/Σ(|s| + |s′|) over all atoms, and is 1 where their spins are the same. The counts and the mean are over the shells above that have a principal value of 5 MHz or more in HSE06, and the mean is of the changes' sizes, in the principal value whose axis lies nearest to that of HSE06's largest.", "DD-PBE0": {"overlap_of_the_atoms'_spins": 0.94, "shells_with_the_same_sign_of_a": "8 of 8", "same_strongest_shell": true, "mean_change_in_the_largest_principal_value_percent": 7}, "r²SCAN": {"overlap_of_the_atoms'_spins": 0.81, "shells_with_the_same_sign_of_a": "8 of 8", "same_strongest_shell": true, "mean_change_in_the_largest_principal_value_percent": 17}, "PBEsol": {"overlap_of_the_atoms'_spins": 0.67, "shells_with_the_same_sign_of_a": "8 of 8", "same_strongest_shell": false, "mean_change_in_the_largest_principal_value_percent": 39}}, "host_crystal": {"space_group": "P6_3mc", "primitive_cell_Å": ["3.1839 0.0000 0.0000", "-1.5920 2.7574 0.0000", "0.0000 0.0000 5.1846"], "supercell_matrix": [[3, -1, 1], [-2, -3, 2], [1, -2, -2]], "nearest_image_Å": 12.6}, "run_times": ["a rough start in PBEsol or PBEsol+U, an HSE06 relaxation, and the couplings in HSE06 and then in the three other methods, and in PBEsol on a mesh, in VASP (156 atoms): 5,622 s on 32 vCPUs (Intel Xeon)."]}